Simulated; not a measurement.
{"series": "Wet etching by water, with 3 further water molecules: Si(GeH₃)–GeH₃, with H or OH on the centre", "what_changes": "the number of OH groups on the centre", "about": "These values are gathered from the members' own records, and the series may have further members that aren't given here. A pair of members is compared in the methods that have both. The methods disagree on it if two put it in opposite orders, each by more than any stated margin, and it's otherwise too close to tell if one is within that margin. Signs are counted likewise. A percentage is null where the mean size is within the margin. Agreement between methods doesn't show that they're right.", "quantities": [{"quantity": "the free-energy barrier at 25 °C, in kJ/mol, as the largest rise from the separate reactants, their complex or an intermediate", "methods_and_checks": ["Each cluster is a free molecule, whose name gives the bond that breaks after a dash, or as atoms 1 and 2 of its SMILES, and one step's rate isn't a film's etch rate. The functionals' values are def2-TZVPD single points by PySCF 2.15.1, in SMD water unless another continuum is named, on B3LYP-D4's structures, which a learned potential proposed, and with B3LYP-D4's vibrations. Any CCSD(T) is Psi4 1.11's DLPNO, with MP2's correction to the basis limit and ωB97M-V's solvation. The separate reactants are the cluster alone, and the etchant with its waters, each at 1 mol/L but for water, which is pure. Every method's barrier is along the path whose top is the lowest found by ωB97M-V, though it may start from a minimum beside that path, and every method's highest free energy is on that same path, which needn't be the lowest by the other methods. These calculations missed their check against measurements. ωB97M-V's barriers are 13 kJ/mol (17%) off on average for molecules in water, and order 49 of 53 clearly different pairs rightly, but its differences are about as far off as the measured ones are large. Against films' etch rates it's 27 kJ/mol (30%) off for Si, Ge and their compounds, and 44 (54%) too low for metals' oxides. It orders only 24 of 35 clear pairs of films rightly, and wrongly makes nitride faster than silica in dilute HF, and Ge slower than Si in H₂O₂."], "members": [{"member": "SiH₂(GeH₃)–GeH₃", "note": "Associative.", "ωB97M-V": 115.2, "PBE0-D3(BJ)": 113.0, "r²SCAN-D4": 108.4, "LC-ωPBE-D3(BJ)": 126.6, "CCSD(T)": 131.0, "ωB97M-V in C-PCM": 130.0}, {"member": "SiH(GeH₃)(OH)–GeH₃", "note": "Direct.", "ωB97M-V": 83.0, "PBE0-D3(BJ)": 81.9, "r²SCAN-D4": 77.9, "LC-ωPBE-D3(BJ)": 98.1, "CCSD(T)": 94.6, "ωB97M-V in C-PCM": 91.6}, {"member": "Si(GeH₃)(OH)₂–GeH₃", "note": "Associative.", "ωB97M-V": 69.8, "PBE0-D3(BJ)": 68.8, "r²SCAN-D4": 61.1, "LC-ωPBE-D3(BJ)": 85.4, "CCSD(T)": 83.1, "ωB97M-V in C-PCM": 77.4}], "agreement": {"margin": 4.0, "all methods": {"on_each_member's_sign": {"agree": 3, "disagree": 0}, "on_each_pair's_order": {"agree": 3, "disagree": 0}}, "PBE0-D3(BJ) against ωB97M-V": {"on_each_member's_sign": {"agree": 3, "disagree": 0}, "on_each_pair's_order": {"agree": 3, "disagree": 0}, "mean_difference": -1.43, "mean_absolute_difference_as_percent_of_the_mean_size": 1.6, "mean_absolute_difference_in_changes_between_members_as_percent_of_their_mean_size": 2.6}, "r²SCAN-D4 against ωB97M-V": {"on_each_member's_sign": {"agree": 3, "disagree": 0}, "on_each_pair's_order": {"agree": 3, "disagree": 0}, "mean_difference": -6.87, "mean_absolute_difference_as_percent_of_the_mean_size": 7.7, "mean_absolute_difference_in_changes_between_members_as_percent_of_their_mean_size": 7.9}, "LC-ωPBE-D3(BJ) against ωB97M-V": {"on_each_member's_sign": {"agree": 3, "disagree": 0}, "on_each_pair's_order": {"agree": 3, "disagree": 0}, "mean_difference": 14.0, "mean_absolute_difference_as_percent_of_the_mean_size": 15.7, "mean_absolute_difference_in_changes_between_members_as_percent_of_their_mean_size": 9.3}, "CCSD(T) against ωB97M-V": {"on_each_member's_sign": {"agree": 3, "disagree": 0}, "on_each_pair's_order": {"agree": 3, "disagree": 0}, "mean_difference": 13.6, "mean_absolute_difference_as_percent_of_the_mean_size": 15.2, "mean_absolute_difference_in_changes_between_members_as_percent_of_their_mean_size": 9.3}, "ωB97M-V in C-PCM against ωB97M-V": {"on_each_member's_sign": {"agree": 3, "disagree": 0}, "on_each_pair's_order": {"agree": 3, "disagree": 0}, "mean_difference": 10.3, "mean_absolute_difference_as_percent_of_the_mean_size": 11.6, "mean_absolute_difference_in_changes_between_members_as_percent_of_their_mean_size": 15.9}}}, {"quantity": "the path's highest free energy above the separate reactants at 25 °C, in kJ/mol", "methods_and_checks": ["Each cluster is a free molecule, whose name gives the bond that breaks after a dash, or as atoms 1 and 2 of its SMILES, and one step's rate isn't a film's etch rate. The functionals' values are def2-TZVPD single points by PySCF 2.15.1, in SMD water unless another continuum is named, on B3LYP-D4's structures, which a learned potential proposed, and with B3LYP-D4's vibrations. Any CCSD(T) is Psi4 1.11's DLPNO, with MP2's correction to the basis limit and ωB97M-V's solvation. The separate reactants are the cluster alone, and the etchant with its waters, each at 1 mol/L but for water, which is pure. Every method's barrier is along the path whose top is the lowest found by ωB97M-V, though it may start from a minimum beside that path, and every method's highest free energy is on that same path, which needn't be the lowest by the other methods. These calculations missed their check against measurements. ωB97M-V's barriers are 13 kJ/mol (17%) off on average for molecules in water, and order 49 of 53 clearly different pairs rightly, but its differences are about as far off as the measured ones are large. Against films' etch rates it's 27 kJ/mol (30%) off for Si, Ge and their compounds, and 44 (54%) too low for metals' oxides. It orders only 24 of 35 clear pairs of films rightly, and wrongly makes nitride faster than silica in dilute HF, and Ge slower than Si in H₂O₂."], "members": [{"member": "SiH₂(GeH₃)–GeH₃", "ωB97M-V": 115.2, "PBE0-D3(BJ)": 113.0, "r²SCAN-D4": 108.4, "LC-ωPBE-D3(BJ)": 126.6, "CCSD(T)": 131.0, "ωB97M-V in C-PCM": 130.0}, {"member": "SiH(GeH₃)(OH)–GeH₃", "ωB97M-V": 83.0, "PBE0-D3(BJ)": 81.9, "r²SCAN-D4": 77.9, "LC-ωPBE-D3(BJ)": 98.1, "CCSD(T)": 94.6, "ωB97M-V in C-PCM": 91.6}, {"member": "Si(GeH₃)(OH)₂–GeH₃", "ωB97M-V": 69.8, "PBE0-D3(BJ)": 68.8, "r²SCAN-D4": 61.1, "LC-ωPBE-D3(BJ)": 85.4, "CCSD(T)": 83.1, "ωB97M-V in C-PCM": 77.4}], "agreement": {"margin": 4.0, "all methods": {"on_each_member's_sign": {"agree": 3, "disagree": 0}, "on_each_pair's_order": {"agree": 3, "disagree": 0}}, "PBE0-D3(BJ) against ωB97M-V": {"on_each_member's_sign": {"agree": 3, "disagree": 0}, "on_each_pair's_order": {"agree": 3, "disagree": 0}, "mean_difference": -1.43, "mean_absolute_difference_as_percent_of_the_mean_size": 1.6, "mean_absolute_difference_in_changes_between_members_as_percent_of_their_mean_size": 2.6}, "r²SCAN-D4 against ωB97M-V": {"on_each_member's_sign": {"agree": 3, "disagree": 0}, "on_each_pair's_order": {"agree": 3, "disagree": 0}, "mean_difference": -6.87, "mean_absolute_difference_as_percent_of_the_mean_size": 7.7, "mean_absolute_difference_in_changes_between_members_as_percent_of_their_mean_size": 7.9}, "LC-ωPBE-D3(BJ) against ωB97M-V": {"on_each_member's_sign": {"agree": 3, "disagree": 0}, "on_each_pair's_order": {"agree": 3, "disagree": 0}, "mean_difference": 14.0, "mean_absolute_difference_as_percent_of_the_mean_size": 15.7, "mean_absolute_difference_in_changes_between_members_as_percent_of_their_mean_size": 9.3}, "CCSD(T) against ωB97M-V": {"on_each_member's_sign": {"agree": 3, "disagree": 0}, "on_each_pair's_order": {"agree": 3, "disagree": 0}, "mean_difference": 13.6, "mean_absolute_difference_as_percent_of_the_mean_size": 15.2, "mean_absolute_difference_in_changes_between_members_as_percent_of_their_mean_size": 9.3}, "ωB97M-V in C-PCM against ωB97M-V": {"on_each_member's_sign": {"agree": 3, "disagree": 0}, "on_each_pair's_order": {"agree": 3, "disagree": 0}, "mean_difference": 10.3, "mean_absolute_difference_as_percent_of_the_mean_size": 11.6, "mean_absolute_difference_in_changes_between_members_as_percent_of_their_mean_size": 15.9}}}, {"quantity": "the free energy of the whole reaction with the neutral reagent, between separate molecules with no explicit water at 25 °C, in kJ/mol", "methods_and_checks": ["Each cluster is a free molecule, whose name gives the bond that breaks after a dash, or as atoms 1 and 2 of its SMILES, and one step's rate isn't a film's etch rate. The functionals' values are def2-TZVPD single points by PySCF 2.15.1, in SMD water unless another continuum is named, on B3LYP-D4's structures, which a learned potential proposed, and with B3LYP-D4's vibrations. Any CCSD(T) is Psi4 1.11's DLPNO, with MP2's correction to the basis limit and ωB97M-V's solvation. The separate reactants are the cluster alone, and the etchant with its waters, each at 1 mol/L but for water, which is pure.", "Against eight measured equilibria, ωB97M-V's net reactions are 28 kJ/mol (109%) too favourable for the four in which HF replaces a borate's OH, and 6 (47%) off on average for the rest."], "members": [{"member": "SiH₂(GeH₃)–GeH₃", "ωB97M-V": -59.7, "PBE0-D3(BJ)": -43.1, "r²SCAN-D4": -55.2, "LC-ωPBE-D3(BJ)": -50.8, "CCSD(T)": -54.7, "ωB97M-V in C-PCM": -63.8}, {"member": "SiH(GeH₃)(OH)–GeH₃", "ωB97M-V": -95.9, "PBE0-D3(BJ)": -78.6, "r²SCAN-D4": -91.3, "LC-ωPBE-D3(BJ)": -86.8, "CCSD(T)": -90.9, "ωB97M-V in C-PCM": -99.6}, {"member": "Si(GeH₃)(OH)₂–GeH₃", "ωB97M-V": -110.1, "PBE0-D3(BJ)": -94.5, "r²SCAN-D4": -108.8, "LC-ωPBE-D3(BJ)": -100.9, "CCSD(T)": -106.2, "ωB97M-V in C-PCM": -114.1}], "agreement": {"margin": 4.0, "all methods": {"on_each_member's_sign": {"agree": 3, "disagree": 0}, "on_each_pair's_order": {"agree": 3, "disagree": 0}}, "PBE0-D3(BJ) against ωB97M-V": {"on_each_member's_sign": {"agree": 3, "disagree": 0}, "on_each_pair's_order": {"agree": 3, "disagree": 0}, "mean_difference": 16.5, "mean_absolute_difference_as_percent_of_the_mean_size": 18.6, "mean_absolute_difference_in_changes_between_members_as_percent_of_their_mean_size": 3.4}, "r²SCAN-D4 against ωB97M-V": {"on_each_member's_sign": {"agree": 3, "disagree": 0}, "on_each_pair's_order": {"agree": 3, "disagree": 0}, "mean_difference": 3.47, "mean_absolute_difference_as_percent_of_the_mean_size": 3.9, "mean_absolute_difference_in_changes_between_members_as_percent_of_their_mean_size": 6.5}, "LC-ωPBE-D3(BJ) against ωB97M-V": {"on_each_member's_sign": {"agree": 3, "disagree": 0}, "on_each_pair's_order": {"agree": 3, "disagree": 0}, "mean_difference": 9.07, "mean_absolute_difference_as_percent_of_the_mean_size": 10.2, "mean_absolute_difference_in_changes_between_members_as_percent_of_their_mean_size": 0.6}, "CCSD(T) against ωB97M-V": {"on_each_member's_sign": {"agree": 3, "disagree": 0}, "on_each_pair's_order": {"agree": 3, "disagree": 0}, "mean_difference": 4.63, "mean_absolute_difference_as_percent_of_the_mean_size": 5.2, "mean_absolute_difference_in_changes_between_members_as_percent_of_their_mean_size": 2.2}, "ωB97M-V in C-PCM against ωB97M-V": {"on_each_member's_sign": {"agree": 3, "disagree": 0}, "on_each_pair's_order": {"agree": 3, "disagree": 0}, "mean_difference": -3.93, "mean_absolute_difference_as_percent_of_the_mean_size": 4.4, "mean_absolute_difference_in_changes_between_members_as_percent_of_their_mean_size": 0.8}}}]}